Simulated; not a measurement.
{"subject": "Diffusion of one Cu adatom at a close-packed step, with Al in every second site of its edge, of Cu(100)", "series": ["Cu adatoms at a close-packed step of Cu(100), with a solute in its edge, in which the solute changes"], "substrate": "The cell has Al₂Cu₇₈ and one adatom, in 10.07 × 11.54 Å at 84°, and is 22.9 Å high. It was cut from the fcc crystal (a = 3.561 Å in r²SCAN+rVV10), with close-packed rows along x, and its lowest 40 atoms are held. The slab is the vicinal (9 1 1) face, whose straight steps have no kinks and lie only four or five rows apart. The added element's arrangement is a chosen model, and wasn't compared with others, such as mixed, clustered or misfitted ones. The clean slab was relaxed in each semilocal method, also from one random shake, which found nothing lower by over 0.02 eV. No other reconstruction was tried, whatever the real face does.", "method": {"r²SCAN+rVV10": "Plane-wave PAW in the DFT code, with a cutoff of 450 eV (the middle of a smooth one), 3 × 3 k-points centred on Γ, Gaussian smearing of 0.15 eV extrapolated to zero, and a dipole correction. Sites and saddles were run without spin, unless a test of each found a lower magnetic state. Each site and saddle is converged to 0.03 eV/Å on DFT's own forces, and each saddle's DFT curvature along its path is negative or nearly zero, unless a doubt says otherwise. Forces had an SCF tolerance of 1e-6 eV an atom, which is looser than the default. Each energy had the default, and the program's search for lower electronic states.", "PBEsol": "Converged in the same way at its own lattice constant (+0.1%), with a cutoff of 420 eV. Its points began at r²SCAN+rVV10's, and it had no search of its own for other sites or paths.", "RPBE": "Converged in the same way at its own lattice constant (+3.2%), with a cutoff of 420 eV. Its points began at r²SCAN+rVV10's, and it had no search of its own for other sites or paths.", "search": "The learned potential PET-MAD-S v1.6.0, corrected to this case's 46 r²SCAN+rVV10 points, proposed the structures. From 34 unlike places it found 8 sites and traced 15 paths between sites, and 4 exchanges with one surface atom, of which DFT followed the lowest if it came within about 0.6 eV of the hops. Every energy here is DFT's, but which sites a saddle joins, and the stability of each point in other directions, rest on that corrected potential.", "left_out": "The energies have no zero-point or thermal part, and no spin–orbit coupling. The cell is neutral, and the surface has no defects but those named."}, "known_errors": ["Against 5 measured barriers along steps, r²SCAN+rVV10's median error is 35% (0.27 eV), and against 10 measured Ehrlich–Schwoebel barriers it is 0.15 eV (120% of their mean size), with 0.68 eV the worst. PBEsol's are 39% and 136%, and RPBE's 30% and 98%. Always guessing the median measured value would err by 18% and 0.05 eV (44%), so both miss our marks. It was noticed afterwards that one measured descent probably counts from a trap at the step's brink. Counted so, r²SCAN+rVV10's median error falls to 0.10 eV (85%), which still misses. Real steps have kinks, at which descent can be easier. On flat faces, mostly of metals, r²SCAN+rVV10's barriers have a median error of 26% against 87 measurements, which misses our mark of 20%.", "Against 26 measured adsorption energies of metal atoms, nearly all on metals, r²SCAN+rVV10's median error is 26% (0.53 eV; always guessing the measured median gives 15%), and it binds too strongly in 21. That misses our mark of 10%.", "A harder search from other starts, begun on another potential, was made for 7 random cases of this sort (1 slower one had not ended, and may do worse). It changed none of 27 barriers by over 0.03 eV, and 1 more had a value in only one of the searches. Rearranged structures are only met by chance, and it met one over 0.1 eV below the usual search's lowest in none of those cases.", "In 4 random cases at steps, one more layer with a finer k-mesh and more vacuum changed barriers by a mean of 0.02 eV (4% of their mean size) and at most 0.05 eV, and adsorption energies by a mean of 0.01 eV (1% or less of their mean size) and at most 0.01 eV. It changed one case's Ehrlich–Schwoebel barriers by more, from +0.09 to -0.06 eV by a hop, and from -0.07 to -0.16 by exchange. Wider terraces weren't tried. "], "meanings": "An adsorption energy is from the clean slab and the free atom, and is negative where the atom binds. The terrace's hop runs along the step, between the first and second rows behind the edge's own. A barrier for descending counts from the lowest site at the brink, or from the terrace's if the brink has none. An Ehrlich–Schwoebel barrier is the descent's saddle less that of the terrace's hop. In an exchange the adatom takes the place of an atom of the edge, and pushes it out to the step's foot. Exchange on the terrace and along the foot isn't covered, though on some (100) faces it is the terrace's easier move.", "energies_eV": {"barrier for hopping on the terrace": {"r²SCAN+rVV10": 0.628, "PBEsol": 0.635, "RPBE": 0.511}, "barrier for hopping along the step's foot": {"r²SCAN+rVV10": 0.342, "PBEsol": 0.346, "RPBE": 0.239}, "barrier for descending by a hop": {"r²SCAN+rVV10": 0.752, "PBEsol": 0.746, "RPBE": 0.513}, "Ehrlich–Schwoebel barrier, by a hop": {"r²SCAN+rVV10": 0.113, "PBEsol": 0.079, "RPBE": -0.062}, "barrier for descending by exchange": {"r²SCAN+rVV10": 0.567, "PBEsol": 0.578, "RPBE": 0.538}, "Ehrlich–Schwoebel barrier, by exchange": {"r²SCAN+rVV10": -0.071, "PBEsol": -0.089, "RPBE": -0.037}, "energy at the step's foot, from the terrace": {"r²SCAN+rVV10": -0.422, "PBEsol": -0.417, "RPBE": -0.3}, "adsorption energy at the step's foot": {"r²SCAN+rVV10": -3.844, "PBEsol": -3.795, "RPBE": -2.815}}, "agreement_between_methods": ["The barrier for hopping along the step's foot spans 0.107 eV among these 3 methods, or 35% of their mean size.", "They disagree on the sign of the Ehrlich–Schwoebel barrier, by a hop.", "The adsorption energy at the step's foot spans 1.029 eV among these 3 methods, or 30% of their mean size.", "Of descent by a hop and descent by exchange, descent by a hop is lower in RPBE, while descent by exchange is lower in r²SCAN+rVV10 and PBEsol."], "rates_per_second": {"about": "At 25, 100, 250 and 400 °C, for crossing one copy of that saddle from the site that its barrier counts from, by transition-state theory with no tunnelling or recrossing. Every method takes r²SCAN+rVV10's prefactors, which treat the adatom alone, on a held slab, as a quantum harmonic oscillator. The prefactors haven't been checked against measurements, and an error of 0.1 eV in a barrier changes a rate 49-fold at 25 °C and 5.6-fold at 400 °C.", "hopping on the terrace": {"prefactor": "3.7e12, 3.6e12, 3.6e12, 3.6e12 (from vibrations of 3.8, 3.8 and 5.1 THz at the site, and 3.6 and 5.7 THz across the saddle)", "r²SCAN+rVV10": "8.9e1, 1.2e4, 3.2e6, 7.2e7", "PBEsol": "6.8e1, 9.7e3, 2.8e6, 6.4e7", "RPBE": "8.4e3, 4.6e5, 4.3e7, 5.4e8", "fastest_over_slowest": "1.2e2, 47, 16, 8.5"}, "hopping along the step's foot": {"prefactor": "3.8e12, 3.8e12, 3.7e12, 3.7e12 (from vibrations of 3.5, 4.2 and 5.2 THz at the site, and 3.6 and 5.7 THz across the saddle)", "r²SCAN+rVV10": "6.3e6, 9.0e7, 1.9e9, 1.0e10", "PBEsol": "5.4e6, 8.0e7, 1.7e9, 9.6e9", "RPBE": "3.4e8, 2.2e9, 1.9e10, 6.1e10", "fastest_over_slowest": "64, 28, 11, 6.3"}, "descending by a hop": {"prefactor": "4.1e12, 4.1e12, 4.0e12, 4.0e12 (from vibrations of 3.6, 3.8 and 5.1 THz at the site, and 3.2 and 5.4 THz across the saddle)", "r²SCAN+rVV10": "7.9e-1, 2.8e2, 2.3e5, 9.4e6", "PBEsol": "1.0e0, 3.4e2, 2.6e5, 1.0e7", "RPBE": "8.7e3, 4.8e5, 4.6e7, 5.8e8", "fastest_over_slowest": "1.1e4, 1.7e3, 2.0e2, 62"}, "descending by exchange": {"prefactor": "3.7e12, 3.6e12, 3.6e12, 3.6e12 (assumed to be that for hopping on the terrace, so these rates may be tenfold off or more)", "r²SCAN+rVV10": "9.5e2, 8.0e4, 1.3e7, 2.1e8", "PBEsol": "6.2e2, 5.7e4, 9.8e6, 1.7e8", "RPBE": "2.9e3, 2.0e5, 2.4e7, 3.4e8", "fastest_over_slowest": "4.7, 3.5, 2.4, 2"}}, "sites_and_saddles_in_r²SCAN+rVV10": {"terrace site": {"nearest_neighbours_A": "3 Cu at 2.38, 1 Cu at 2.39", "distance_beyond_the_edge's_row_A": -3.74, "height_over_the_edge's_row_A": 1.64, "most_displaced_atom_of_the_slab": "Cu, by 0.04 Å", "adatom's_Bader_charge_e": -0.03, "adatom's_Hirshfeld_moment_muB": 0.0, "change_in_the_work_function_eV": -0.12, "atoms_around_the_adatom_A": "Cu 0.00 0.00 0.00; Cu -1.27 1.49 -1.35; Cu -1.27 -1.02 -1.73; Cu 1.29 -1.01 -1.73; Cu 1.29 1.49 -1.34; Cu 0.01 0.52 -3.30; Cu 0.01 -1.97 -3.67; Cu -2.51 0.52 -3.29; Cu 2.52 0.52 -3.29; Cu 0.01 3.00 -2.92"}, "saddle on the terrace": {"energy_over_the_terrace_site_eV": 0.628, "nearest_neighbours_A": "2 Cu at 2.28", "distance_beyond_the_edge's_row_A": -3.73, "height_over_the_edge's_row_A": 1.89, "most_displaced_atom_of_the_slab": "Cu, by 0.07 Å", "adatom's_Bader_charge_e": 0.01, "adatom's_Hirshfeld_moment_muB": 0.0, "change_in_the_work_function_eV": -0.19, "adatom's_rough_share_of_the_motion_along_the_path": 0.95, "atoms_around_the_adatom_A": "Cu 0.00 0.00 0.00; Cu 0.00 -0.99 -2.06; Cu 0.00 1.57 -1.66; Cu 2.49 1.49 -1.58; Cu -2.49 1.49 -1.59; Cu -2.49 -0.97 -1.96; Cu 2.49 -0.97 -1.97; Cu -1.27 0.56 -3.56; Cu 1.27 0.55 -3.56; Cu 0.00 -3.44 -2.39"}, "site at the brink": {"energy_over_the_terrace_site_eV": -0.011, "nearest_neighbours_A": "2 Cu at 2.39, 1 Cu at 2.40, 1 Al at 2.40", "distance_beyond_the_edge's_row_A": -1.24, "height_over_the_edge's_row_A": 1.65, "most_displaced_atom_of_the_slab": "Al, by 0.08 Å", "adatom's_Bader_charge_e": -0.34, "adatom's_Hirshfeld_moment_muB": 0.0, "change_in_the_work_function_eV": -0.1, "atoms_around_the_adatom_A": "Cu 0.00 0.00 0.00; Cu 1.27 -1.01 -1.76; Cu 1.26 1.49 -1.39; Cu -1.29 -1.02 -1.74; Al -1.31 1.54 -1.31; Cu -0.02 0.55 -3.34; Cu -0.02 -1.94 -3.68; Cu -0.03 3.06 -2.84; Cu 2.48 0.54 -3.32; Cu -2.53 0.54 -3.30"}, "saddle of the descent by a hop": {"energy_over_the_terrace_site_eV": 0.741, "nearest_neighbours_A": "1 Cu at 2.30, 1 Al at 2.34", "distance_beyond_the_edge's_row_A": 0.78, "height_over_the_edge's_row_A": 1.87, "most_displaced_atom_of_the_slab": "Al, by 0.10 Å", "adatom's_Bader_charge_e": -0.4, "adatom's_Hirshfeld_moment_muB": 0.0, "change_in_the_work_function_eV": -0.2, "adatom's_rough_share_of_the_motion_along_the_path": 0.99, "atoms_around_the_adatom_A": "Cu 0.00 0.00 0.00; Cu 1.14 -0.48 -1.94; Al -1.42 -0.46 -1.81; Cu -0.16 1.10 -3.40; Cu 1.10 -2.95 -2.31; Cu -1.42 -2.97 -2.32; Al 3.60 -0.45 -1.88; Cu -0.16 -1.41 -3.84"}, "saddle of the descent by exchange": {"energy_over_the_terrace_site_eV": 0.556, "nearest_neighbours_A": "1 Cu at 2.28, 1 Cu at 2.30, 1 Al at 2.36, 1 Cu at 2.53", "distance_beyond_the_edge's_row_A": -0.88, "height_over_the_edge's_row_A": 1.13, "most_displaced_atom_of_the_slab": "Cu, by 1.14 Å, with its neighbours 1 Cu at 2.30, 1 Cu at 2.35, 1 Cu at 2.37, 1 Al at 2.55 Å", "adatom's_Bader_charge_e": -0.39, "adatom's_Hirshfeld_moment_muB": 0.0, "change_in_the_work_function_eV": 0.03, "adatom's_rough_share_of_the_motion_along_the_path": 0.49, "atoms_around_the_adatom_A": "Cu 0.00 0.00 0.00; Cu 0.85 -1.63 -1.36; Cu 0.73 2.11 -0.57; Al -1.84 1.22 -0.83; Cu -1.71 -1.38 -1.25; Cu -0.50 0.12 -2.79; Al 3.04 1.07 -0.85; Cu 1.95 0.08 -2.85; Cu -0.59 2.67 -2.46; Cu 3.29 -1.41 -1.31; Cu -0.52 -2.38 -3.22; Cu 1.98 2.61 -2.49; Cu -3.03 0.13 -2.81"}, "site at the step's foot": {"energy_over_the_terrace_site_eV": -0.422, "nearest_neighbours_A": "2 Cu at 2.38, 2 Cu at 2.45, 1 Cu at 2.46", "distance_beyond_the_edge's_row_A": 2.49, "height_over_the_edge's_row_A": -0.06, "most_displaced_atom_of_the_slab": "Cu, by 0.07 Å", "adatom's_Bader_charge_e": 0.01, "adatom's_Hirshfeld_moment_muB": 0.0, "change_in_the_work_function_eV": -0.05, "atoms_around_the_adatom_A": "Cu 0.00 0.00 0.00; Cu 1.30 -0.89 -1.78; Cu -1.30 -0.89 -1.78; Cu -1.26 1.58 -1.38; Cu 1.26 1.59 -1.38; Cu 0.00 -2.45 -0.30; Cu 0.00 0.61 -3.36; Al 2.51 -2.44 -0.24; Al -2.51 -2.44 -0.24; Cu 0.00 -1.87 -3.74"}, "saddle along the step's foot": {"energy_over_the_terrace_site_eV": -0.08, "nearest_neighbours_A": "1 Cu at 2.27, 1 Cu at 2.48, 1 Al at 2.49, 1 Cu at 2.54", "distance_beyond_the_edge's_row_A": 2.24, "height_over_the_edge's_row_A": 0.25, "most_displaced_atom_of_the_slab": "Cu, by 0.20 Å", "adatom's_Bader_charge_e": -0.2, "adatom's_Hirshfeld_moment_muB": 0.0, "change_in_the_work_function_eV": -0.07, "adatom's_rough_share_of_the_motion_along_the_path": 0.89, "atoms_around_the_adatom_A": "Cu 0.00 0.00 0.00; Cu -0.10 -0.63 -2.18; Cu -0.10 1.85 -1.65; Al 1.16 -2.16 -0.46; Cu -1.33 -2.09 -0.55; Cu 2.42 -0.57 -1.97; Cu -2.61 -0.56 -1.98; Cu 2.40 1.88 -1.65; Cu -2.60 1.89 -1.66; Cu 1.18 0.91 -3.62; Cu -1.37 0.91 -3.63; Cu -0.09 -3.13 -2.47"}}, "clean_surface": {"work_function_eV": {"r²SCAN+rVV10": 4.53, "PBEsol": 4.53, "RPBE": 4.26}}, "free_atom": {"moment_muB": {"r²SCAN+rVV10": 1.0, "PBEsol": 1.0, "RPBE": 1.0}}, "run_times": ["r²SCAN+rVV10 relaxation of a bulk metal in the DFT code (1 atoms): 8 s on 8 vCPUs (AMD EPYC).", "r²SCAN+rVV10 relaxation of a clean slab (80 atoms): 501 s on 16 vCPUs (AMD EPYC).", "search for sites and paths on the learned potential PET-MAD-S v1.6.0 (81 atoms): 579 s on 8 vCPUs (AMD EPYC).", "r²SCAN+rVV10 single points that steer the search in the DFT code, 7 runs (81 atoms): 63 to 155 s each on 16 vCPUs (AMD EPYC).", "search for sites and paths on the learned potential PET-MAD-S v1.6.0, corrected to the DFT points so far, 3 runs (81 atoms): 421 to 906 s each on 8 vCPUs (AMD EPYC).", "r²SCAN+rVV10 points that settle a minimum, and its search for lower states, in the DFT code, 5 runs (81 atoms): 489 to 662 s each on 16 vCPUs (AMD EPYC).", "r²SCAN+rVV10 points that settle a saddle, and its search for lower states, in the DFT code, 8 runs (81 atoms): 569 to 789 s each on 16 vCPUs (AMD EPYC).", "r²SCAN+rVV10 single point of a clean slab, with the search for lower states, in the DFT code (80 atoms): 421 s on 16 vCPUs (AMD EPYC).", "r²SCAN+rVV10 states of a free atom in the DFT code (1 atoms): 31 s on 8 vCPUs (AMD EPYC).", "r²SCAN+rVV10 single points for the adatom's vibrations in the DFT code, 6 runs (81 atoms): 250 to 347 s each on 16 vCPUs (AMD EPYC).", "PBEsol relaxation of a bulk metal in the DFT code (1 atoms): 7 s on 8 vCPUs (AMD EPYC).", "PBEsol relaxation of a clean slab, 2 runs (80 atoms): 53 to 317 s each on 16 vCPUs (AMD EPYC).", "PBEsol single point of a clean slab, with the search for lower states, in the DFT code (80 atoms): 378 s on 16 vCPUs (AMD EPYC).", "PBEsol states of a free atom in the DFT code (1 atoms): 11 s on 8 vCPUs (AMD EPYC).", "PBEsol points that settle a minimum, and its search for lower states, in the DFT code, 3 runs (81 atoms): 238 to 308 s each on 16 vCPUs (AMD EPYC).", "PBEsol points that settle a saddle, and its search for lower states, in the DFT code, 6 runs (81 atoms): 323 to 433 s each on 16 vCPUs (AMD EPYC).", "RPBE relaxation of a bulk metal in the DFT code (1 atoms): 6 s on 8 vCPUs (AMD EPYC).", "RPBE relaxation of a clean slab, 2 runs (80 atoms): 49 to 378 s each on 16 vCPUs (AMD EPYC).", "RPBE single point of a clean slab, with the search for lower states, in the DFT code (80 atoms): 366 s on 16 vCPUs (AMD EPYC).", "RPBE states of a free atom in the DFT code (1 atoms): 11 s on 8 vCPUs (AMD EPYC).", "RPBE points that settle a minimum, and its search for lower states, in the DFT code, 3 runs (81 atoms): 324 to 375 s each on 16 vCPUs (AMD EPYC).", "RPBE points that settle a saddle, and its search for lower states, in the DFT code, 6 runs (81 atoms): 322 to 460 s each on 16 vCPUs (AMD EPYC)."]}